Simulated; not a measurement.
{"formula": "AgCo3Pd2Se8", "space_group": "R3m", "property": "magnetic ground state among collinear orders", "method": {"name": "r²SCAN", "program": "dft", "known_error": "On metals of V to Ni other than oxides and halides in our tests, it told rightly whether a magnet has a net moment or is an antiferromagnet in 82 of 96, made strong magnets' net moments 14% too large on average, and gave moments to 13 of 22 that have no magnetic order. Its competing phases and elements may have used any of our builds. Put on one zero, their energies agreed within 0.13 meV per atom in nine of ten, but about one magnetic run in fifty ended in another state."}, "values": {"magnetic_order": "none", "kind_of_order_is_decided_in_this_method": true, "net_moment_μB_per_formula_unit": 0.0}, "structure": {"cell": {"a": 7.116, "c": 18.461}, "sites": [["Ag", "3a", 0, 0, 0], ["Co", "9b", 0.1667, 0.8333, 0.4658], ["Pd", "3a", 0, 0, 0.2612], ["Pd", "3a", 0, 0, 0.6328], ["Se", "3a", 0, 0, 0.3971], ["Se", "3a", 0, 0, 0.8643], ["Se", "9b", 0.148, 0.852, 0.7272], ["Se", "9b", 0.1823, 0.8177, 0.2062]], "relaxed_in": "r²SCAN", "starting_structure": "a calculated one from the Alexandria database"}, "ground_state": {"method": "r²SCAN", "program": "dft", "energy_above_hull_meV_per_atom": 14}, "notes_on_the_results": {"notes": ["No lower state came from starting with parallel or opposed spins."]}}